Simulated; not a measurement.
{"formula": "LiPd2Ge", "space_group": "Fm-3m", "property": "relaxed structure and ground state", "method": {"name": "vdW-DF-cx", "program": "VASP 6.6.1", "in_general": "The crystal is relaxed with density functional theory in VASP, a plane-wave PAW code, using vdW-DF-cx, a nonlocal van der Waals functional, with spin. DFT starts from a learned potential's guess (PET-MAD or PET-OMat) where that lies near the starting structure, and from the starting structure too where the guess goes far. A few collinear magnetic orders are tried wherever a moment survives, and the relaxation keeps the starting symmetry unless such an order lowers it. All this is at 0 K, for perfectly ordered crystals, without zero-point energy, spin–orbit coupling or a Hubbard U. VASP gives the energies, forces and stresses, and our own optimiser moves the atoms and the cell, with the stress corrected for the finite cutoff."}, "values": {"volume_Å3_per_atom": 13.54, "density_g_per_cm3": 8.97, "formation_energy_eV_per_atom": -0.596, "band_gap_eV": 0.0, "magnetic_order": "none"}, "structure": {"cell": {"a": 6.006}, "sites": [["Li", "4a", 0, 0, 0], ["Pd", "8c", 0.25, 0.25, 0.25], ["Ge", "4b", 0.5, 0.5, 0.5]], "relaxed_in": "vdW-DF-cx", "starting_structure": "a calculated one from the Materials Project", "before_relaxation": {"space_group": "Fm-3m", "cell": {"a": 6.024}, "sites": [["Li", "4a", 0, 0, 0], ["Pd", "8c", 0.25, 0.25, 0.25], ["Ge", "4b", 0.5, 0.5, 0.5]]}}, "notes_on_the_results": {"notes": ["Relaxed LiPd₂Ge: space group Fm-3m, 4 atoms in the primitive cell, 13.54 Å³ per atom, 8.97 g/cm³", "Neighbours: Li has 8 Pd at 2.60 Å and 6 Ge at 3.00 Å. Pd has 4 Ge at 2.60 Å, 4 Li at 2.60 Å and 6 Pd at 3.00 Å. Ge has 8 Pd at 2.60 Å and 6 Li at 3.00 Å.", "Formation energy: −0.596 eV per atom, from bcc Li (space group Im-3m), fcc Pd (space group Fm-3m) and Ge (space group Fd-3m).", "Magnetism: no moments. No lower state came from starting with parallel or opposed spins.", "Band gap (vdW-DF-cx): none, so it is a metal. The density of states at the Fermi level, averaged over about 0.1 eV, is 0.44 per eV per atom."]}, "run_times": {"this_calculation": ["VASP, vdW-DF-cx single point, 9 runs (light settings): from 16 s (4 atoms, 5×5×5 k-mesh, spin-polarised) to 82 s (8 atoms, 256 k-points, spin-polarised) on 16 vCPUs, summing to 6.3 min.", "The learned potential PET-OMat, finite-difference Hessian to precondition DFT's relaxation, 2 runs (4 atoms): 8 to 10 s each on 4 vCPUs (Intel Xeon).", "VASP, vdW-DF-cx relaxation, 2 runs (4 atoms, 3 steps): 51 s (7×7×7 k-mesh) and 2.9 min (2,000 k-points) on 16 vCPUs.", "VASP, vdW-DF-cx single point with band energies (4 atoms, 9×9×9 k-mesh, bands at 83 k-points): 46 s on 16 vCPUs (AMD EPYC).", "Together these used 2.9 vCPU-hours."]}}